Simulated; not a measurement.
{"formula": "ScInWO6", "space_group": "P-31c", "property": "relaxed structure and formation energy", "method": {"name": "r²SCAN", "program": "dft", "known_error": "On oxides and halides in our tests, it missed measured formation enthalpies by 0.07 eV per atom and volumes by 1% on average. Its competing phases and elements may have used one too. Put on one zero, their energies agreed within 0.13 meV per atom in nine of ten, but about one magnetic run in fifty ended in another state."}, "notes": ["A learned potential took the relaxation's first steps, and DFT finished it. No distortion of lower symmetry was looked for, except any that an order of spins or orbitals brings, so the crystal may be unstable against one.", "The values with spin–orbit coupling rest on a further run, with no atom moved. All the others leave it out.", "The hull is built from a list of measured and predicted phases of these elements, in the same method. Most of those were relaxed by a learned potential and then loosely by DFT, which in a few left the potential's cell as it was.", "In our tests the cohesive energies of 22 transition metals missed by 0.4 eV per atom on average, and a compound carries its elements' errors in proportion.", "Our list of phases has no other structure of this formula, so none was compared.", "In a wide-gap oxide of Ti, V, Nb, Ta, Mo or W, the gap in r²SCAN is typically 0 to 15% below the measured edge of absorption, by our tests."], "structure": {"cell": {"a": 5.224, "c": 9.086}, "sites": [["Sc", "2c", "1/3", "2/3", 0.25], ["In", "2b", 0, 0, 0], ["W", "2d", "2/3", "1/3", 0.25], ["O", "12i", 0.0254, 0.3614, 0.6338]], "relaxed_in": "r²SCAN", "before_relaxation": {"source": "a calculated one from the Alexandria database", "space_group": "P-31c", "cell": {"a": 5.3, "c": 9.214}, "sites": [["Sc", "2c", "1/3", "2/3", 0.25], ["In", "2b", 0, 0, 0], ["W", "2d", "2/3", "1/3", 0.25], ["O", "12i", 0.0228, 0.3606, 0.6339]]}}, "values": {"formation_energy_eV_per_atom": -2.602, "energy_above_hull_meV_per_atom": 34, "cohesive_energy_eV_per_atom": 6.09, "band_gap_eV": 3.06, "gap_is_direct": false, "least_direct_gap_eV": 3.21, "density_g_per_cm3": 6.8, "volume_Å3_per_atom": 11.93, "magnetic_order": "none", "formation_energy_with_spin_orbit_eV_per_atom": -2.595, "band_gap_with_spin_orbit_eV": 3.04, "least_direct_gap_with_spin_orbit_eV": 3.18, "dimensions_of_bonding": 3, "is_polar": false, "nearest_neighbours_Å": {"W–O": 1.92, "Sc–O": 2.09, "In–O": 2.19}, "neighbours": {"Sc": "6 O at 2.09 Å [ScO₆ octahedron, angles 78 to 97°]", "In": "6 O at 2.19 Å [InO₆ octahedron]", "W": "6 O at 1.92 Å [WO₆ octahedron]", "O": "1 W at 1.92 Å, 1 Sc at 2.09 Å and 1 In at 2.19 Å"}, "shortest_distances_of_other_pairs_Å": {"Sc–W": 3.02, "Sc–In": 3.78, "In–W": 3.78}, "lowest_mixture_of_other_formulas": [{"formula": "Sc2W3O12", "space_group": "Pbcn", "share_of_atoms": 0.472, "formation_energy_eV_per_atom": -2.795, "structure_is_from": "the Materials Project"}, {"formula": "In2O3", "space_group": "Ia-3", "share_of_atoms": 0.278, "formation_energy_eV_per_atom": -1.851, "structure_is_from": "the Materials Project"}, {"formula": "Sc2WO6", "space_group": "P321", "share_of_atoms": 0.25, "formation_energy_eV_per_atom": -3.208, "structure_is_by_analogy": true}], "energy_above_that_mixture_meV_per_atom": 34}, "notes_on_the_results": {"notes": ["Through its 6 O, Sc shares edges with 3 W, and corners with 6 In. Through its 6 O, In shares corners with 6 Sc and 6 W. Through its 6 O, W shares edges with 3 Sc, and corners with 6 In.", "The formation energy is relative to hcp Sc (ferromagnetic in r²SCAN, unlike the real metal; the moments lower that metal by about 40 meV per Sc atom), tetragonal In, bcc W and O₂ molecules.", "No moments survive from a start with parallel spins.", "The band gap is indirect, from a point near k = (0.14, 0, 0) to a point near k = (0.33, 0.33, 0.39). The least direct gap lies at a point near k = (0.65, −0.31, 0.43). Here k is in the reciprocal axes of the conventional cell."]}, "run_times": {"relaxation_and_ground_state": ["The learned potential PET-MAD, first guess at the structure, which DFT may not use (18 atoms): 20 s on 4 vCPUs (Intel Xeon).", "r²SCAN single point, 3 runs (18 atoms): from 8 s (48 k-points) to 13 s (196 k-points) on 4 vCPUs (AMD EPYC), summing to 32 s.", "r²SCAN relaxation (18 atoms, 48 k-points, 5 steps): 10 s on 4 vCPUs (AMD EPYC).", "r²SCAN single point with band energies, 3 runs (18 atoms, 48 k-points): from 15 s (bands at 53 k-points) to 16 s (bands at 36 k-points) on 4 vCPUs (AMD EPYC), summing to 46 s.", "r²SCAN+SOC single point with band energies (18 atoms, 48 k-points, bands at 12 k-points): 10 s on 16 vCPUs (AMD EPYC).", "Together these used 9.9 vCPU-minutes."]}}